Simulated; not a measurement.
{"formula": "MnNiPd6", "space_group": "P4/mmm", "property": "relaxed structure and formation energy", "method": {"name": "r²SCAN", "program": "dft", "known_error": "On magnetic metals in our tests, it missed measured formation enthalpies by 0.08 eV per atom and volumes by 2% on average. Its competing phases and elements may have used any of our builds. Put on one zero, their energies agreed within 0.13 meV per atom in nine of ten, but about one magnetic run in fifty ended in another state."}, "notes": ["A learned potential took the relaxation's first steps, and DFT finished it. No distortion of lower symmetry was looked for, except any that an order of spins or orbitals brings, so the crystal may be unstable against one.", "The hull is built from a list of measured and predicted phases of these elements, in the same method. Most of those were relaxed by a learned potential and then loosely by DFT, which in a few left the potential's cell as it was.", "In our tests the cohesive energies of 22 transition metals missed by 0.4 eV per atom on average, and a compound carries its elements' errors in proportion.", "The states at the Fermi level are averaged over about 0.1 eV.", "A label such as Pd1 counts that element's sites, in the structure's order.", "The formation energy is relative to antiferromagnetic δ-Mn (lower in r²SCAN than its usual form), ferromagnetic fcc Ni and fcc Pd (ferromagnetic in r²SCAN, unlike the real metal; the moments lower that metal by about 10 meV per Pd atom).", "Our list of phases has no other structure of this formula, so none was compared.", "r²SCAN can give a metal moments that are too large, or that the real one lacks, and can choose the wrong order."], "caution": "Some of these results are doubtful; see the notes after them.", "values": {"formation_energy_eV_per_atom": -0.17, "energy_above_hull_meV_per_atom": 30, "cohesive_energy_eV_per_atom": 4.23, "band_gap_eV": 0.0, "states_at_fermi_level_per_eV_per_atom": 0.88, "unenhanced_sommerfeld_coefficient_mJ_per_K2_per_mol_of_atoms": 2.06, "density_g_per_cm3": 10.77, "volume_Å3_per_atom": 14.49, "magnetic_order": "ferromagnetic", "kind_of_order_is_decided_in_this_method": true, "net_moment_μB_per_formula_unit": 7.18, "dimensions_of_bonding": 3, "is_polar": false, "nearest_neighbours_Å": {"Ni–Pd": 2.71, "Pd–Pd": 2.71, "Mn–Pd": 2.73}, "neighbours": {"Mn": "12 Pd (4 at 2.73 and 8 at 2.77 Å) [cuboctahedron]", "Ni": "12 Pd (8 at 2.71 and 4 at 2.73 Å) [cuboctahedron]", "Pd1": "4 Mn at 2.73 Å and 8 Pd at 2.77 Å [cuboctahedron]", "Pd2": "8 Pd at 2.71 Å and 4 Ni at 2.73 Å [cuboctahedron]", "Pd3": "2 Ni at 2.71 Å, 8 Pd (2 at 2.71, 4 at 2.73 and 2 at 2.77 Å) and 2 Mn at 2.77 Å [cuboctahedron]"}, "shortest_distances_of_other_pairs_Å": {"Mn–Mn": 3.87, "Ni–Ni": 3.87, "Mn–Ni": 3.88}, "lowest_mixture_of_other_formulas": [{"formula": "MnPd5", "space_group": "Cmmm", "share_of_atoms": 0.75, "formation_energy_eV_per_atom": -0.261, "structure_is_by_analogy": true}, {"formula": "NiPd3", "space_group": "P4/mmm", "share_of_atoms": 0.167, "formation_energy_eV_per_atom": -0.023, "structure_is_by_analogy": true}, {"formula": "Ni", "share_of_atoms": 0.083}], "energy_above_that_mixture_meV_per_atom": 30}, "structure": {"cell": {"a": 3.867, "c": 7.756}, "sites": [["Mn", "1a", 0, 0, 0], ["Ni", "1b", 0, 0, 0.5], ["Pd", "1c", 0.5, 0.5, 0], ["Pd", "1d", 0.5, 0.5, 0.5], ["Pd", "4i", 0, 0.5, 0.2549]], "relaxed_in": "r²SCAN", "before_relaxation": {"source": "a calculated one from the Alexandria database", "space_group": "P4/mmm", "cell": {"a": 3.895, "c": 7.813}, "sites": [["Mn", "1a", 0, 0, 0], ["Ni", "1b", 0, 0, 0.5], ["Pd", "1c", 0.5, 0.5, 0], ["Pd", "1d", 0.5, 0.5, 0.5], ["Pd", "4i", 0, 0.5, 0.2534]]}}, "notes_on_the_results": {"notes": ["The relaxed crystal is itself among the listed phases, one built by analogy with a form of MnFePd₆.", "In its magnetic order, a distortion shifts atoms by up to 0.02 Å, which is averaged out in the structure that is given.", "The search for the ground state has two passes, and its times and messages cover both. That descent is used where it ends clearly lower. The competing phases had no such descent, so a magnetic one may have a lower state too, which would raise the crystal against it.", "The filling of the orbitals can lower the symmetry, and so split sites and k-points that would be equivalent. The space group, polarity and names of k-points here are those of the structure with any slight distortion averaged out. To within 0.01 Å, the relaxed atoms themselves have the space group P2/m."]}, "run_times": {"relaxation_and_ground_state": ["The learned potential PET-OMat, first guess at the structure, which DFT may not use (8 atoms): 8 s on 4 vCPUs (AMD EPYC).", "r²SCAN single point, 11 runs (spin-polarised): from 21 s (8 atoms, 72 k-points) to 99 s (8 atoms, 810 k-points) on 4 vCPUs (AMD EPYC), summing to 9.0 min.", "r²SCAN single point, 3 runs (spin-polarised): from 24 s (16 atoms, 250 k-points, light settings) to 78 s (32 atoms, 96 k-points, light settings) on 16 vCPUs (AMD EPYC), summing to 2.1 min.", "r²SCAN relaxation, 2 runs (spin-polarised, 6 steps): 67 s (8 atoms, 384 k-points) and 73 s (16 atoms, 245 k-points) on 16 vCPUs (AMD EPYC).", "r²SCAN relaxation (8 atoms, 384 k-points, spin-polarised, 6 steps): 6.8 min on 4 vCPUs (Intel Xeon).", "r²SCAN single point (16 atoms, 192 k-points, spin-polarised, light settings): 20 s on 16 vCPUs (AMD EPYC).", "r²SCAN search for the lowest filling of the orbitals (8 atoms, 72 k-points, spin-polarised): 58 s on 4 vCPUs (Intel Xeon).", "r²SCAN relaxation, 5 runs (spin-polarised): from 77 s (8 atoms, 320 k-points, 5 steps) to 4.2 min (8 atoms, 784 k-points, 5 steps) on 4 vCPUs (Intel Xeon), summing to 14 min.", "r²SCAN relaxation, 5 runs (spin-polarised): from 4.0 min (32 atoms, 200 k-points, 4 steps) to 8.7 min (32 atoms, 196 k-points, 4 steps) on 16 vCPUs (Intel Xeon), summing to 31 min.", "r²SCAN single point, 13 runs (spin-polarised, light settings): from 37 s (8 atoms, 360 k-points) to 5.3 min (32 atoms, 98 k-points) on 4 vCPUs (Intel Xeon), summing to 22 min.", "r²SCAN single point with band energies (8 atoms, 784 k-points, bands at 516 k-points, spin-polarised): 2.4 min on 4 vCPUs (Intel Xeon).", "Together these used 13 vCPU-hours."]}}